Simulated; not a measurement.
{"formula": "Sc3Ru", "space_group": "Cmcm", "property": "orbital make-up of the electronic states", "method": {"name": "r²SCAN, with Löwdin's projections of the states", "program": "our DFT code", "known_error": "In our tests on 61 crystals, our DFT code and VASP agreed within 0.05 eV on a centre and 1 point on a share nine times in ten, but another choice of orbitals often changes a share by 10 to 60% of itself, and typically moves a centre by 0.1 eV, or by 0.3 for an early metal's d and 0.7 for a metal's p."}, "notes": ["Our DFT code projects the states on free atoms' orbitals, made orthogonal by Löwdin's method, and our own script averages over energy, so counts and shares are approximate.", "A shell's centre is the mean energy of the middle 80% of its filled states, over all its element's atoms, and its marks are the means around their 10% and 90% points. Its count includes its share of the bonds, so a formally empty shell has one too.", "Energies are from the Fermi level, and states are counted down to −12 eV, or −17 for Sc 3d. A shell may have gaps between its marks, so its centre is a mean and needn't be a level. Weight in a distant band can pull a mark far out, and the centre too.", "Densities of states are of both spins, and are converged to about 5%, except beside narrow peaks and in dips. Those at the Fermi level are averaged over about 0.1 eV, so beside a steep edge they take in its tail.", "The rest of the states lies in shells that aren't named, such as most elements' outer s, or in no orbital, as between the atoms. Most metals' empty p shells aren't projected on, so their neighbours' counts and shares take in part of that weight.", "The d shell of Sc is wide enough to take in part of the neighbours' states, so its weight in the filled states and at the Fermi level can be too high."], "caution": "The crystal's structure or ground state is in some doubt; see the notes after the results.", "structure": {"cell": {"a": 3.658, "b": 10.912, "c": 8.433}, "sites": [["Sc", "4c", 0, 0.0693, 0.25], ["Sc", "8f", 0, 0.3593, 0.0652], ["Ru", "4c", 0, 0.7404, 0.25]], "relaxed_in": "r²SCAN", "starting_structure": "a calculated one from the Open Quantum Materials Database"}, "values": {"filled_shells": {"Sc 3d": {"electrons_per_atom": 1.8, "centre_eV": -1.61, "lower_mark_eV": -3.0, "upper_mark_eV": -0.2}, "Ru 4d": {"electrons_per_atom": 7.6, "centre_eV": -2.38, "lower_mark_eV": -3.1, "upper_mark_eV": -1.4}}, "states_at_the_fermi_level_per_eV_per_atom": 0.87, "mean_states_per_eV_per_atom_in_ranges_from_the_fermi_level": {"−1.5 to 0 eV": 0.7, "−0.3 to 0 eV": 0.81, "0 to 0.3 eV": 0.77, "0 to 1.5 eV": 1.3}, "shares_at_the_fermi_level_percent": {"Sc 3d": 71, "Ru 4d": 9, "the rest": 21}, "states_at_the_fermi_level_per_eV_per_atom_of_its_element": {"Sc 3d": 0.82, "Ru 4d": 0.3}}, "ground_state": {"method": "r²SCAN", "program": "our DFT code", "energy_above_hull_meV_per_atom": 26, "magnetic_order": "none"}, "notes_on_the_results": {"notes": ["Within 1.5 eV of the Fermi level the density of states, per eV and atom and averaged over about 0.1 eV, is highest (1.68) at +0.55 eV. Within 1.5 eV of the Fermi level it is lowest (0.54) at −0.85 eV.", "The remaining notes are on the crystal's structure and ground state.", "Another structure of this formula, one built by analogy with a form of Lu₃Ru, in space group Pnma, lies 14 meV per atom below the crystal."]}, "run_times": {"this_property": ["Our DFT code, r²SCAN single point with density of states (8 atoms, 500 k-points, 2,888-point k-mesh for the density of states): 24 s on 16 vCPUs (AMD EPYC)."]}}